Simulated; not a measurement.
{"formula": "YCuSe2", "space_group": "C2/m", "property": "band gap under pressure", "method": {"name": "r²SCAN, from cells of slightly less and more volume with the shape and atoms relaxed, at 0 K", "program": "dft", "known_error": "In our tests of r²SCAN on nine mostly stiff crystals without moments, the gap's dE/d ln V was on average 1.0 eV from the measured one and its dE/dP 7 meV per GPa, though a soft crystal's error per GPa can be many times that."}, "notes": ["The remaining notes are on the crystal's structure and ground state.", "r²SCAN puts Cu's and Ag's filled d levels too high, so such a compound's gap is typically 0.6 to 1.1 eV too narrow, and can close."], "values": {"gap_slope_with_pressure_meV_per_GPa": -48.7, "gap_slope_with_log_volume_eV": 2.68, "least_direct_gap_slope_with_log_volume_eV": 2.62, "hydrostatic_bulk_modulus_GPa": 55.1}, "structure": {"cell": {"a": 14.556, "b": 4.07, "c": 7.088, "beta": 117.98}, "sites": [["Y", "4i", 0.2496, 0, 0.255], ["Cu", "4i", 0.0642, 0, 0.4056], ["Se", "4i", 0.1267, 0, 0.7954], ["Se", "4i", 0.3805, 0, 0.7058]], "relaxed_in": "r²SCAN", "starting_structure": "a guess, made by putting other elements into another crystal's structure, and relaxing or resizing it with learned potentials"}, "ground_state": {"method": "r²SCAN", "program": "dft", "energy_above_hull_meV_per_atom": 3, "band_gap_eV": 1.41, "magnetic_order": "none"}, "notes_on_the_results": {"notes": ["With 2% less and more volume (steps of 0.02 in ln V), and the shape and atoms relaxed, the pressure changes by +1.15 and −1.06 GPa, which is a bulk modulus of 55.1 GPa. Each 1% of volume changes a by 0.24%, b by 0.28% and c by 0.44%, and the angles too.", "The r²SCAN gap changes by −55 meV when squeezed and by +52 meV when stretched, so dE/d ln V is 2.68 eV and dE/dP is −48.7 meV per GPa.", "The least direct gap changes by −53 meV when squeezed and by +51 meV when stretched, so its dE/d ln V is 2.62 eV and its dE/dP is −47.5 meV per GPa."]}, "run_times": {"this_property": ["r²SCAN relaxation in a fixed cell, 9 runs (8 atoms, 243 k-points): from 12 s (3 steps) to 21 s (4 steps) on 16 vCPUs (AMD EPYC), summing to 2.5 min.", "r²SCAN single point with band energies, 3 runs (8 atoms, 48 k-points, bands at 36 k-points): 11 to 19 s each on 4 vCPUs (AMD EPYC), summing to 48 s.", "Together these used 43 vCPU-minutes."]}}